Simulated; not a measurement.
{"material": "amorphous Hf₀.₅Y₀.₅O₁.₀₇N₀.₄₆ on GaN", "family": "amorphous insulators on GaN and silicon carbide", "design": {"channel": "GaN", "host": "Y", "guest": "Hf", "share": 0.5, "nitrogen": 0.3}, "what": "one periodic stack of amorphous Hf₀.₅Y₀.₅O₁.₀₇N₀.₄₆ and GaN(0001), with two interfaces", "formula": "Ga120Hf21Y21H18N141O51", "method": "Quenched from the melt with the learned potential PET-MAD, and partly relaxed in r²SCAN with the channel's inner planes held. The barriers use this stack's line-up, HSE06 edges for the channel, and dielectric-dependent PBE0 edges for the vibrating glass. The channel is two mirrored halves, whose backs are capped with hydrogen and face each other across a gap.", "check_against_measurements": {"summary": "Barriers for holes were compared with 18 photoemission values from three groups, mostly of simple oxides on GaN. A change of insulator within one group's values was 0.63 eV off, against 1.03 eV for predicting no change, but among the metal oxides alone it was hardly better than predicting no change. Barriers for electrons failed the same check (1.6 eV off, no better than no change), and oxynitrides, the interface's own dipole and the other properties are unchecked.", "properties": {"barrier for holes": {"bar": "missed, with an error in a change of 0.63 eV, where 0.5 was allowed and predicting no change gives 1.03", "least_change_taken_as_resolved": "0.65 eV"}}, "failed": {"barrier for electrons": "an error in a change of 1.63 eV, against a bar of 0.50 and 1.60 for predicting no change"}}, "known_limit": "Against 12 measured cases on GaN and SiC, ten of this method's conduction edges were within about 0.8 eV, as often high as low. MgO's was about 3 eV too low, and that of an oxide of Al and Ti 1.5 eV too high. So a change in the barrier for electrons between insulators was no better than predicting none.", "caveats": ["By our own rule, a cell is partly crystallised if its cations' strongest Bragg peak is over half a perfect crystal's. Glassy ones have 0.15 to 0.4 of it, and some lie between.", "The hybrid's gaps of these glasses can miss those of real films by about 2 eV either way. Silica's is 9.9 eV against a measured 8.9 (Afanas'ev and Stesmans, 2000), and MgO's barriers on GaN are 2.3 eV for holes and 0.1 for electrons, against a measured 1.2 and 2.8 (Supardan and colleagues, 2019)."], "against_photoemission": "This very pair wasn't compared. In the check's HfO₂ on GaN, the barrier for holes is 0.31 eV above the median of 2 series of measurements (whose values span 1.3 eV). Nitrogen moves the valence edge, and this design may miss by another amount.", "quench_ps": 13.8, "partly_crystallised": false, "strongest_bragg_peak_of_the_cations": 0.353, "barriers_ev": {"electrons": 1.286, "holes": -0.259}, "r2scan_gap_at_one_k_point_ev": 1.651, "largest_force_left_ev_angstrom": 0.073, "structure_from_learned_potential": {"lattice_angstrom": [[9.567, 5.524, 0.0], [-9.567, 5.524, 0.0], [0.0, 0.0, 46.759]], "sites_fractional": [["Ga", 0.0017, 0.4951, 0.601], ["Ga", 0.1549, 0.8319, 0.6006], ["Ga", 0.0055, 0.0242, 0.5998], ["Ga", 0.1597, 0.3142, 0.6004], ["Ga", 0.3233, 0.6673, 0.5984], ["Ga", 0.3302, 0.1591, 0.5986], ["Ga", 0.4905, 0.4953, 0.6037], ["Ga", 0.6572, 0.8313, 0.6023], ["Ga", 0.4949, 0.0005, 0.6015], ["Ga", 0.6656, 0.3345, 0.5923], ["Ga", 0.8284, 0.6737, 0.5913], ["Ga", 0.8292, 0.1654, 0.6036], ["N", 0.1556, 0.6652, 0.5853], ["N", 0.3285, 0.9926, 0.5854], ["N", 0.1745, 0.1658, 0.5821], ["N", 0.323, 0.4945, 0.5878], ["N", 0.496, 0.8335, 0.5863], ["N", 0.4982, 0.3334, 0.5863], ["N", 0.6562, 0.6645, 0.5871], ["N", 0.8257, 0.9986, 0.588], ["N", 0.6666, 0.1673, 0.587], ["N", 0.8333, 0.5051, 0.5865], ["N", 0.9937, 0.8445, 0.586], ["N", 0.9954, 0.3265, 0.587], ["Ga", 0.1656, 0.6668, 0.5443], ["Ga", 0.3331, 0.9989, 0.5445], ["Ga", 0.1675, 0.1668, 0.5424], ["Ga", 0.3311, 0.4985, 0.5455], ["Ga", 0.4995, 0.8336, 0.5448], ["Ga", 0.4972, 0.3333, 0.5439], ["Ga", 0.662, 0.6665, 0.5442], ["Ga", 0.8322, 0.9995, 0.5455], ["Ga", 0.6669, 0.1639, 0.5442], ["Ga", 0.8357, 0.5007, 0.543], ["Ga", 0.0028, 0.8377, 0.5437], ["Ga", 0.9996, 0.3318, 0.5452], ["N", 0.0, 0.5, 0.5308], ["N", 0.1667, 0.8333, 0.5308], ["N", 0.0, 0.0, 0.5308], ["N", 0.1667, 0.3333, 0.5308], ["N", 0.3333, 0.6667, 0.5308], ["N", 0.3333, 0.1667, 0.5308], ["N", 0.5, 0.5, 0.5308], ["N", 0.6667, 0.8333, 0.5308], ["N", 0.5, 0.0, 0.5308], ["N", 0.6667, 0.3333, 0.5308], ["N", 0.8333, 0.6667, 0.5308], ["N", 0.8333, 0.1667, 0.5308], ["Ga", 0.0, 0.5, 0.489], ["Ga", 0.1667, 0.8333, 0.489], ["Ga", 0.0, 0.0, 0.489], ["Ga", 0.1667, 0.3333, 0.489], ["Ga", 0.3333, 0.6667, 0.489], ["Ga", 0.3333, 0.1667, 0.489], ["Ga", 0.5, 0.5, 0.489], ["Ga", 0.6667, 0.8333, 0.489], ["Ga", 0.5, 0.0, 0.489], ["Ga", 0.6667, 0.3333, 0.489], ["Ga", 0.8333, 0.6667, 0.489], ["Ga", 0.8333, 0.1667, 0.489], ["N", 0.1667, 0.6667, 0.4753], ["N", 0.3333, 1.0, 0.4753], ["N", 0.1667, 0.1667, 0.4753], ["N", 0.3333, 0.5, 0.4753], ["N", 0.5, 0.8333, 0.4753], ["N", 0.5, 0.3333, 0.4753], ["N", 0.6667, 0.6667, 0.4753], ["N", 0.8333, 1.0, 0.4753], ["N", 0.6667, 0.1667, 0.4753], ["N", 0.8333, 0.5, 0.4753], ["N", 0.0, 0.8333, 0.4753], ["N", 1.0, 0.3333, 0.4753], ["Ga", 0.1667, 0.6667, 0.4334], ["Ga", 0.3333, 1.0, 0.4334], ["Ga", 0.1667, 0.1667, 0.4334], ["Ga", 0.3333, 0.5, 0.4334], ["Ga", 0.5, 0.8333, 0.4334], ["Ga", 0.5, 0.3333, 0.4334], ["Ga", 0.6667, 0.6667, 0.4334], ["Ga", 0.8333, 1.0, 0.4334], ["Ga", 0.6667, 0.1667, 0.4334], ["Ga", 0.8333, 0.5, 0.4334], ["Ga", 0.0, 0.8333, 0.4334], ["Ga", 1.0, 0.3333, 0.4334], ["N", 0.0, 0.5, 0.4197], ["N", 0.1667, 0.8333, 0.4197], ["N", 0.0, 0.0, 0.4197], ["N", 0.1667, 0.3333, 0.4197], ["N", 0.3333, 0.6667, 0.4197], ["N", 0.3333, 0.1667, 0.4197], ["N", 0.5, 0.5, 0.4197], ["N", 0.6667, 0.8333, 0.4197], ["N", 0.5, 0.0, 0.4197], ["N", 0.6667, 0.3333, 0.4197], ["N", 0.8333, 0.6667, 0.4197], ["N", 0.8333, 0.1667, 0.4197], ["Ga", 0.0, 0.5, 0.3779], ["Ga", 0.1667, 0.8333, 0.3779], ["Ga", 0.0, 0.0, 0.3779], ["Ga", 0.1667, 0.3333, 0.3779], ["Ga", 0.3333, 0.6667, 0.3779], ["Ga", 0.3333, 0.1667, 0.3779], ["Ga", 0.5, 0.5, 0.3779], ["Ga", 0.6667, 0.8333, 0.3779], ["Ga", 0.5, 0.0, 0.3779], ["Ga", 0.6667, 0.3333, 0.3779], ["Ga", 0.8333, 0.6667, 0.3779], ["Ga", 0.8333, 0.1667, 0.3779], ["N", 0.1667, 0.6667, 0.3642], ["N", 0.3333, 1.0, 0.3642], ["N", 0.1667, 0.1667, 0.3642], ["N", 0.3333, 0.5, 0.3642], ["N", 0.5, 0.8333, 0.3642], ["N", 0.5, 0.3333, 0.3642], ["N", 0.6667, 0.6667, 0.3642], ["N", 0.8333, 1.0, 0.3642], ["N", 0.6667, 0.1667, 0.3642], ["N", 0.8333, 0.5, 0.3642], ["N", 0.0, 0.8333, 0.3642], ["N", 1.0, 0.3333, 0.3642], ["H", 0.3333, 1.0, 0.3424], ["H", 0.1667, 0.1667, 0.3424], ["H", 0.3333, 0.5, 0.3424], ["H", 0.5, 0.8333, 0.3424], ["H", 0.6667, 0.6667, 0.3424], ["H", 0.6667, 0.1667, 0.3424], ["H", 0.8333, 0.5, 0.3424], ["H", 0.0, 0.8333, 0.3424], ["H", 1.0, 0.3333, 0.3424], ["Ga", 0.0058, 0.504, 0.0], ["Ga", 0.1682, 0.8309, 0.0009], ["Ga", 0.0059, 0.0051, 0.9949], ["Ga", 0.1652, 0.3337, 0.0082], ["Ga", 0.3359, 0.67, 0.9975], ["Ga", 0.341, 0.1623, 0.0006], ["Ga", 0.5015, 0.4975, 0.0009], ["Ga", 0.6763, 0.8406, 0.0021], ["Ga", 0.5016, 0.9968, 0.0006], ["Ga", 0.6713, 0.3358, 0.0017], ["Ga", 0.836, 0.6681, 0.9988], ["Ga", 0.8301, 0.1686, 0.0001], ["N", 0.1732, 0.6678, 0.0146], ["N", 0.3338, 0.9962, 0.0145], ["N", 0.1729, 0.168, 0.0122], ["N", 0.3349, 0.5019, 0.0132], ["N", 0.5031, 0.8311, 0.0138], ["N", 0.5015, 0.3335, 0.0143], ["N", 0.6678, 0.666, 0.0134], ["N", 0.8436, 0.0068, 0.0136], ["N", 0.6647, 0.1666, 0.015], ["N", 0.838, 0.5034, 0.0137], ["N", 0.0017, 0.8378, 0.0123], ["N", 0.999, 0.3335, 0.015], ["Ga", 0.1678, 0.6668, 0.0556], ["Ga", 0.3336, 0.9989, 0.0559], ["Ga", 0.1667, 0.1639, 0.0558], ["Ga", 0.3354, 0.5028, 0.0562], ["Ga", 0.5, 0.8329, 0.0554], ["Ga", 0.5003, 0.3334, 0.056], ["Ga", 0.6676, 0.6667, 0.0554], ["Ga", 0.8358, 0.0016, 0.0552], ["Ga", 0.6662, 0.1664, 0.056], ["Ga", 0.8342, 0.5011, 0.0554], ["Ga", 1.0, 0.8342, 0.0546], ["Ga", 0.9977, 0.3333, 0.0567], ["N", 0.0, 0.5, 0.0692], ["N", 0.1667, 0.8333, 0.0692], ["N", 0.0, 0.0, 0.0692], ["N", 0.1667, 0.3333, 0.0692], ["N", 0.3333, 0.6667, 0.0692], ["N", 0.3333, 0.1667, 0.0692], ["N", 0.5, 0.5, 0.0692], ["N", 0.6667, 0.8333, 0.0692], ["N", 0.5, 0.0, 0.0692], ["N", 0.6667, 0.3333, 0.0692], ["N", 0.8333, 0.6667, 0.0692], ["N", 0.8333, 0.1667, 0.0692], ["Ga", 0.0, 0.5, 0.1111], ["Ga", 0.1667, 0.8333, 0.1111], ["Ga", 0.0, 0.0, 0.1111], ["Ga", 0.1667, 0.3333, 0.1111], ["Ga", 0.3333, 0.6667, 0.1111], ["Ga", 0.3333, 0.1667, 0.1111], ["Ga", 0.5, 0.5, 0.1111], ["Ga", 0.6667, 0.8333, 0.1111], ["Ga", 0.5, 0.0, 0.1111], ["Ga", 0.6667, 0.3333, 0.1111], ["Ga", 0.8333, 0.6667, 0.1111], ["Ga", 0.8333, 0.1667, 0.1111], ["N", 0.1667, 0.6667, 0.1248], ["N", 0.3333, 1.0, 0.1248], ["N", 0.1667, 0.1667, 0.1248], ["N", 0.3333, 0.5, 0.1248], ["N", 0.5, 0.8333, 0.1248], ["N", 0.5, 0.3333, 0.1248], ["N", 0.6667, 0.6667, 0.1248], ["N", 0.8333, 1.0, 0.1248], ["N", 0.6667, 0.1667, 0.1248], ["N", 0.8333, 0.5, 0.1248], ["N", 0.0, 0.8333, 0.1248], ["N", 1.0, 0.3333, 0.1248], ["Ga", 0.1667, 0.6667, 0.1666], ["Ga", 0.3333, 1.0, 0.1666], ["Ga", 0.1667, 0.1667, 0.1666], ["Ga", 0.3333, 0.5, 0.1666], ["Ga", 0.5, 0.8333, 0.1666], ["Ga", 0.5, 0.3333, 0.1666], ["Ga", 0.6667, 0.6667, 0.1666], ["Ga", 0.8333, 1.0, 0.1666], ["Ga", 0.6667, 0.1667, 0.1666], ["Ga", 0.8333, 0.5, 0.1666], ["Ga", 0.0, 0.8333, 0.1666], ["Ga", 1.0, 0.3333, 0.1666], ["N", 0.0, 0.5, 0.1803], ["N", 0.1667, 0.8333, 0.1803], ["N", 0.0, 0.0, 0.1803], ["N", 0.1667, 0.3333, 0.1803], ["N", 0.3333, 0.6667, 0.1803], ["N", 0.3333, 0.1667, 0.1803], ["N", 0.5, 0.5, 0.1803], ["N", 0.6667, 0.8333, 0.1803], ["N", 0.5, 0.0, 0.1803], ["N", 0.6667, 0.3333, 0.1803], ["N", 0.8333, 0.6667, 0.1803], ["N", 0.8333, 0.1667, 0.1803], ["Ga", 0.0, 0.5, 0.2222], ["Ga", 0.1667, 0.8333, 0.2222], ["Ga", 0.0, 0.0, 0.2222], ["Ga", 0.1667, 0.3333, 0.2222], ["Ga", 0.3333, 0.6667, 0.2222], ["Ga", 0.3333, 0.1667, 0.2222], ["Ga", 0.5, 0.5, 0.2222], ["Ga", 0.6667, 0.8333, 0.2222], ["Ga", 0.5, 0.0, 0.2222], ["Ga", 0.6667, 0.3333, 0.2222], ["Ga", 0.8333, 0.6667, 0.2222], ["Ga", 0.8333, 0.1667, 0.2222], ["N", 0.1667, 0.6667, 0.2359], ["N", 0.3333, 1.0, 0.2359], ["N", 0.1667, 0.1667, 0.2359], ["N", 0.3333, 0.5, 0.2359], ["N", 0.5, 0.8333, 0.2359], ["N", 0.5, 0.3333, 0.2359], ["N", 0.6667, 0.6667, 0.2359], ["N", 0.8333, 1.0, 0.2359], ["N", 0.6667, 0.1667, 0.2359], ["N", 0.8333, 0.5, 0.2359], ["N", 0.0, 0.8333, 0.2359], ["N", 1.0, 0.3333, 0.2359], ["H", 0.3333, 1.0, 0.2577], ["H", 0.1667, 0.1667, 0.2577], ["H", 0.3333, 0.5, 0.2577], ["H", 0.5, 0.8333, 0.2577], ["H", 0.6667, 0.6667, 0.2577], ["H", 0.6667, 0.1667, 0.2577], ["H", 0.8333, 0.5, 0.2577], ["H", 0.0, 0.8333, 0.2577], ["H", 1.0, 0.3333, 0.2577], ["O", 0.7242, 0.9303, 0.9061], ["N", 0.3224, 0.0624, 0.8568], ["Y", 0.9051, 0.5381, 0.8761], ["Hf", 0.7808, 0.4203, 0.7107], ["O", 0.1694, 0.4334, 0.6768], ["N", 0.181, 0.3669, 0.7461], ["Y", 0.4473, 0.6818, 0.8127], ["Y", 0.4159, 0.4985, 0.7487], ["Hf", 0.5243, 0.2173, 0.8714], ["Hf", 0.0085, 0.2469, 0.6633], ["Hf", 0.9106, 0.3498, 0.9342], ["O", 0.2706, 0.3731, 0.8993], ["Y", 0.7833, 0.6665, 0.772], ["O", 0.6041, 0.8975, 0.8032], ["O", 0.8201, 0.9863, 0.8499], ["N", 0.3505, 0.6712, 0.9559], ["N", 0.0309, 0.5067, 0.961], ["N", 0.9434, 0.2105, 0.9085], ["O", 0.1581, 0.8071, 0.9617], ["O", 0.0748, 0.5129, 0.9043], ["O", 0.037, 0.4405, 0.7946], ["Hf", 0.8554, 0.0458, 0.9385], ["O", 0.4779, 0.2861, 0.9116], ["O", 0.8909, 0.8627, 0.8001], ["Hf", 0.6373, 0.9741, 0.6652], ["Hf", 0.1736, 0.195, 0.7266], ["Hf", 0.2934, 0.171, 0.8261], ["O", 0.1592, 0.7866, 0.9055], ["O", 0.1251, 0.1876, 0.8098], ["N", 0.7004, 0.9732, 0.7078], ["O", 0.7691, 0.4965, 0.8018], ["N", 0.1202, 0.8265, 0.64], ["O", 0.66, 0.3381, 0.9621], ["Hf", 0.8033, 0.9775, 0.8088], ["Y", 0.3072, 0.2869, 0.9363], ["Hf", 0.0874, 0.7849, 0.721], ["O", 0.8069, 0.1454, 0.6448], ["O", 0.252, 0.9248, 0.6922], ["N", 0.5429, 0.5165, 0.7878], ["Y", 0.4873, 0.3122, 0.6632], ["Y", 0.2418, 0.8326, 0.8621], ["Hf", 0.8638, 0.9396, 0.7185], ["N", 0.3878, 0.27, 0.7481], ["O", 0.496, 0.9973, 0.9617], ["O", 0.2998, 0.568, 0.8548], ["O", 0.6159, 0.1262, 0.8412], ["O", 0.1705, 0.0021, 0.7367], ["N", 0.478, 0.4806, 0.6428], ["Y", 0.7564, 0.1111, 0.8772], ["Y", 0.0968, 0.3721, 0.8767], ["O", 0.438, 0.8252, 0.6851], ["O", 0.4064, 0.6782, 0.7666], ["Y", 0.7917, 0.3191, 0.8164], ["O", 0.4293, 0.6132, 0.7112], ["N", 0.4969, 0.0099, 0.6417], ["O", 0.049, 0.684, 0.8417], ["O", 0.9694, 0.4664, 0.6389], ["Y", 0.7196, 0.1322, 0.7415], ["Y", 0.0117, 0.8295, 0.9348], ["O", 0.4924, 0.4964, 0.9599], ["Hf", 0.074, 0.9586, 0.7759], ["N", 0.593, 0.6478, 0.845], ["N", 0.0247, 0.0288, 0.9535], ["N", 0.022, 0.7576, 0.7642], ["Y", 0.476, 0.0181, 0.8028], ["Y", 0.1044, 0.6631, 0.7986], ["Hf", 0.0549, 0.2733, 0.7807], ["O", 0.3279, 0.1465, 0.6372], ["O", 0.7347, 0.783, 0.7431], ["O", 0.576, 0.1138, 0.9004], ["O", 0.6376, 0.8255, 0.642], ["Y", 0.3965, 0.0924, 0.7235], ["Y", 0.1158, 0.4947, 0.7169], ["Y", 0.9325, 0.6198, 0.6583], ["O", 0.3049, 0.6879, 0.637], ["O", 0.7877, 0.3989, 0.9127], ["O", 0.8452, 0.1611, 0.7912], ["Hf", 0.536, 0.1624, 0.9408], ["N", 0.023, 0.1253, 0.6931], ["N", 0.071, 0.169, 0.6318], ["O", 0.8606, 0.6948, 0.8991], ["O", 0.8931, 0.3294, 0.7253], ["O", 0.6949, 0.8517, 0.9622], ["N", 0.9888, 0.0752, 0.7541], ["O", 0.7033, 0.4834, 0.7414], ["O", 0.6425, 0.2139, 0.7769], ["Hf", 0.5325, 0.6908, 0.9437], ["O", 0.4805, 0.9738, 0.7498], ["O", 0.4077, 0.3559, 0.8503], ["N", 0.9809, 0.5916, 0.7019], ["O", 0.6156, 0.2154, 0.7107], ["O", 0.3207, 0.7976, 0.8176], ["Hf", 0.5616, 0.3452, 0.7711], ["O", 0.4883, 0.2536, 0.8114], ["Y", 0.1397, 0.0307, 0.6656], ["Hf", 0.1791, 0.6623, 0.9376], ["Hf", 0.4285, 0.5199, 0.8745], ["O", 0.2494, 0.0125, 0.7975], ["O", 0.3098, 0.2023, 0.693], ["Hf", 0.6028, 0.4812, 0.8283], ["Y", 0.746, 0.7856, 0.8781], ["O", 0.2379, 0.7226, 0.7295], ["O", 0.9072, 0.3305, 0.8552], ["O", 0.9582, 0.8412, 0.6967], ["O", 0.7196, 0.4483, 0.6722], ["O", 0.8311, 0.6691, 0.9592], ["N", 0.8162, 0.1784, 0.9607], ["Hf", 0.4477, 0.7937, 0.7298], ["Hf", 0.313, 0.8577, 0.657], ["N", 0.5668, 0.6241, 0.9066], ["Y", 0.398, 0.5991, 0.6654], ["Y", 0.6847, 0.5098, 0.9292], ["N", 0.6881, 0.4066, 0.8578], ["O", 0.3637, 0.158, 0.9609]]}, "structure_after_r2scan": {"lattice_angstrom": [[9.567, 5.524, 0.0], [-9.567, 5.524, 0.0], [0.0, 0.0, 46.759]], "sites_fractional": [["Ga", 0.0011, 0.4984, 0.6016], ["Ga", 0.1566, 0.8313, 0.601], ["Ga", 0.0063, 0.0226, 0.6003], ["Ga", 0.159, 0.3124, 0.6012], ["Ga", 0.3239, 0.6654, 0.5982], ["Ga", 0.3313, 0.1588, 0.5988], ["Ga", 0.4917, 0.4944, 0.604], ["Ga", 0.6595, 0.8313, 0.602], ["Ga", 0.4952, 0.999, 0.6019], ["Ga", 0.6673, 0.3347, 0.5927], ["Ga", 0.8297, 0.6723, 0.5916], ["Ga", 0.8301, 0.165, 0.604], ["N", 0.1572, 0.6651, 0.5852], ["N", 0.3298, 0.9926, 0.5854], ["N", 0.175, 0.1655, 0.5823], ["N", 0.3236, 0.493, 0.588], ["N", 0.4969, 0.8323, 0.5863], ["N", 0.4991, 0.3326, 0.5862], ["N", 0.6578, 0.6643, 0.5871], ["N", 0.8273, 0.9993, 0.5879], ["N", 0.667, 0.1664, 0.5872], ["N", 0.8333, 0.5044, 0.5854], ["N", 0.9948, 0.8435, 0.5862], ["N", 0.9961, 0.328, 0.5878], ["Ga", 0.1656, 0.6668, 0.5445], ["Ga", 0.3332, 0.9988, 0.5447], ["Ga", 0.1679, 0.1671, 0.5427], ["Ga", 0.3309, 0.498, 0.5458], ["Ga", 0.4996, 0.8335, 0.545], ["Ga", 0.4975, 0.3333, 0.5442], ["Ga", 0.6623, 0.6665, 0.5444], ["Ga", 0.8324, 0.9999, 0.5457], ["Ga", 0.6669, 0.1637, 0.5446], ["Ga", 0.8354, 0.5004, 0.543], ["Ga", 0.0028, 0.8379, 0.544], ["Ga", 0.9997, 0.3321, 0.5458], ["N", 0.0, 0.5, 0.5308], ["N", 0.1667, 0.8333, 0.5308], ["N", 0.0, 0.0, 0.5308], ["N", 0.1667, 0.3333, 0.5308], ["N", 0.3333, 0.6667, 0.5308], ["N", 0.3333, 0.1667, 0.5308], ["N", 0.5, 0.5, 0.5308], ["N", 0.6667, 0.8333, 0.5308], ["N", 0.5, 0.0, 0.5308], ["N", 0.6667, 0.3333, 0.5308], ["N", 0.8333, 0.6667, 0.5308], ["N", 0.8333, 0.1667, 0.5308], ["Ga", 0.0, 0.5, 0.489], ["Ga", 0.1667, 0.8333, 0.489], ["Ga", 0.0, 0.0, 0.489], ["Ga", 0.1667, 0.3333, 0.489], ["Ga", 0.3333, 0.6667, 0.489], ["Ga", 0.3333, 0.1667, 0.489], ["Ga", 0.5, 0.5, 0.489], ["Ga", 0.6667, 0.8333, 0.489], ["Ga", 0.5, 0.0, 0.489], ["Ga", 0.6667, 0.3333, 0.489], ["Ga", 0.8333, 0.6667, 0.489], ["Ga", 0.8333, 0.1667, 0.489], ["N", 0.1667, 0.6667, 0.4753], ["N", 0.3333, 1.0, 0.4753], ["N", 0.1667, 0.1667, 0.4753], ["N", 0.3333, 0.5, 0.4753], ["N", 0.5, 0.8333, 0.4753], ["N", 0.5, 0.3333, 0.4753], ["N", 0.6667, 0.6667, 0.4753], ["N", 0.8333, 1.0, 0.4753], ["N", 0.6667, 0.1667, 0.4753], ["N", 0.8333, 0.5, 0.4753], ["N", 0.0, 0.8333, 0.4753], ["N", 1.0, 0.3333, 0.4753], ["Ga", 0.1667, 0.6667, 0.4334], ["Ga", 0.3333, 1.0, 0.4334], ["Ga", 0.1667, 0.1667, 0.4334], ["Ga", 0.3333, 0.5, 0.4334], ["Ga", 0.5, 0.8333, 0.4334], ["Ga", 0.5, 0.3333, 0.4334], ["Ga", 0.6667, 0.6667, 0.4334], ["Ga", 0.8333, 1.0, 0.4334], ["Ga", 0.6667, 0.1667, 0.4334], ["Ga", 0.8333, 0.5, 0.4334], ["Ga", 0.0, 0.8333, 0.4334], ["Ga", 1.0, 0.3333, 0.4334], ["N", 0.0, 0.5, 0.4197], ["N", 0.1667, 0.8333, 0.4197], ["N", 0.0, 0.0, 0.4197], ["N", 0.1667, 0.3333, 0.4197], ["N", 0.3333, 0.6667, 0.4197], ["N", 0.3333, 0.1667, 0.4197], ["N", 0.5, 0.5, 0.4197], ["N", 0.6667, 0.8333, 0.4197], ["N", 0.5, 0.0, 0.4197], ["N", 0.6667, 0.3333, 0.4197], ["N", 0.8333, 0.6667, 0.4197], ["N", 0.8333, 0.1667, 0.4197], ["Ga", 0.0, 0.5, 0.3779], ["Ga", 0.1667, 0.8333, 0.3779], ["Ga", 0.0, 0.0, 0.3779], ["Ga", 0.1667, 0.3333, 0.3779], ["Ga", 0.3333, 0.6667, 0.3779], ["Ga", 0.3333, 0.1667, 0.3779], ["Ga", 0.5, 0.5, 0.3779], ["Ga", 0.6667, 0.8333, 0.3779], ["Ga", 0.5, 0.0, 0.3779], ["Ga", 0.6667, 0.3333, 0.3779], ["Ga", 0.8333, 0.6667, 0.3779], ["Ga", 0.8333, 0.1667, 0.3779], ["N", 0.1667, 0.6667, 0.3642], ["N", 0.3333, 1.0, 0.3642], ["N", 0.1667, 0.1667, 0.3642], ["N", 0.3333, 0.5, 0.3642], ["N", 0.5, 0.8333, 0.3642], ["N", 0.5, 0.3333, 0.3642], ["N", 0.6667, 0.6667, 0.3642], ["N", 0.8333, 1.0, 0.3642], ["N", 0.6667, 0.1667, 0.3642], ["N", 0.8333, 0.5, 0.3642], ["N", 0.0, 0.8333, 0.3642], ["N", 1.0, 0.3333, 0.3642], ["H", 0.3333, 1.0, 0.3424], ["H", 0.1667, 0.1667, 0.3424], ["H", 0.3333, 0.5, 0.3424], ["H", 0.5, 0.8333, 0.3424], ["H", 0.6667, 0.6667, 0.3424], ["H", 0.6667, 0.1667, 0.3424], ["H", 0.8333, 0.5, 0.3424], ["H", 0.0, 0.8333, 0.3424], ["H", 1.0, 0.3333, 0.3424], ["Ga", 0.0066, 0.5023, 1.0], ["Ga", 0.1693, 0.8303, 0.0004], ["Ga", 0.0032, 0.0021, 0.9955], ["Ga", 0.1653, 0.334, 0.0075], ["Ga", 0.3381, 0.67, 0.9965], ["Ga", 0.3394, 0.1646, 0.9996], ["Ga", 0.5071, 0.5036, 0.0002], ["Ga", 0.6756, 0.838, 0.0031], ["Ga", 0.5023, 0.9985, 0.0004], ["Ga", 0.6709, 0.3353, 0.0017], ["Ga", 0.8388, 0.6688, 0.9991], ["Ga", 0.831, 0.1674, 0.0008], ["N", 0.1748, 0.6677, 0.0142], ["N", 0.3341, 0.9985, 0.0139], ["N", 0.1715, 0.1675, 0.0124], ["N", 0.3366, 0.5023, 0.0127], ["N", 0.503, 0.832, 0.0136], ["N", 0.5015, 0.3351, 0.0139], ["N", 0.6719, 0.6672, 0.0143], ["N", 0.8421, 0.0053, 0.0144], ["N", 0.6651, 0.1668, 0.0151], ["N", 0.8389, 0.5026, 0.0138], ["N", 0.0041, 0.8372, 0.0128], ["N", 0.9994, 0.333, 0.0155], ["Ga", 0.1683, 0.6671, 0.0552], ["Ga", 0.3333, 0.9993, 0.0553], ["Ga", 0.1666, 0.1639, 0.0554], ["Ga", 0.3357, 0.503, 0.0556], ["Ga", 0.4996, 0.833, 0.0552], ["Ga", 0.5, 0.3334, 0.0554], ["Ga", 0.6682, 0.6667, 0.0557], ["Ga", 0.8356, 0.0013, 0.0554], ["Ga", 0.6661, 0.1663, 0.0559], ["Ga", 0.8343, 0.501, 0.0553], ["Ga", 0.0003, 0.8341, 0.0545], ["Ga", 0.9979, 0.3333, 0.0567], ["N", 0.0, 0.5, 0.0692], ["N", 0.1667, 0.8333, 0.0692], ["N", 0.0, 0.0, 0.0692], ["N", 0.1667, 0.3333, 0.0692], ["N", 0.3333, 0.6667, 0.0692], ["N", 0.3333, 0.1667, 0.0692], ["N", 0.5, 0.5, 0.0692], ["N", 0.6667, 0.8333, 0.0692], ["N", 0.5, 0.0, 0.0692], ["N", 0.6667, 0.3333, 0.0692], ["N", 0.8333, 0.6667, 0.0692], ["N", 0.8333, 0.1667, 0.0692], ["Ga", 0.0, 0.5, 0.1111], ["Ga", 0.1667, 0.8333, 0.1111], ["Ga", 0.0, 0.0, 0.1111], ["Ga", 0.1667, 0.3333, 0.1111], ["Ga", 0.3333, 0.6667, 0.1111], ["Ga", 0.3333, 0.1667, 0.1111], ["Ga", 0.5, 0.5, 0.1111], ["Ga", 0.6667, 0.8333, 0.1111], ["Ga", 0.5, 0.0, 0.1111], ["Ga", 0.6667, 0.3333, 0.1111], ["Ga", 0.8333, 0.6667, 0.1111], ["Ga", 0.8333, 0.1667, 0.1111], ["N", 0.1667, 0.6667, 0.1248], ["N", 0.3333, 1.0, 0.1248], ["N", 0.1667, 0.1667, 0.1248], ["N", 0.3333, 0.5, 0.1248], ["N", 0.5, 0.8333, 0.1248], ["N", 0.5, 0.3333, 0.1248], ["N", 0.6667, 0.6667, 0.1248], ["N", 0.8333, 1.0, 0.1248], ["N", 0.6667, 0.1667, 0.1248], ["N", 0.8333, 0.5, 0.1248], ["N", 0.0, 0.8333, 0.1248], ["N", 1.0, 0.3333, 0.1248], ["Ga", 0.1667, 0.6667, 0.1666], ["Ga", 0.3333, 1.0, 0.1666], ["Ga", 0.1667, 0.1667, 0.1666], ["Ga", 0.3333, 0.5, 0.1666], ["Ga", 0.5, 0.8333, 0.1666], ["Ga", 0.5, 0.3333, 0.1666], ["Ga", 0.6667, 0.6667, 0.1666], ["Ga", 0.8333, 1.0, 0.1666], ["Ga", 0.6667, 0.1667, 0.1666], ["Ga", 0.8333, 0.5, 0.1666], ["Ga", 0.0, 0.8333, 0.1666], ["Ga", 1.0, 0.3333, 0.1666], ["N", 0.0, 0.5, 0.1803], ["N", 0.1667, 0.8333, 0.1803], ["N", 0.0, 0.0, 0.1803], ["N", 0.1667, 0.3333, 0.1803], ["N", 0.3333, 0.6667, 0.1803], ["N", 0.3333, 0.1667, 0.1803], ["N", 0.5, 0.5, 0.1803], ["N", 0.6667, 0.8333, 0.1803], ["N", 0.5, 0.0, 0.1803], ["N", 0.6667, 0.3333, 0.1803], ["N", 0.8333, 0.6667, 0.1803], ["N", 0.8333, 0.1667, 0.1803], ["Ga", 0.0, 0.5, 0.2222], ["Ga", 0.1667, 0.8333, 0.2222], ["Ga", 0.0, 0.0, 0.2222], ["Ga", 0.1667, 0.3333, 0.2222], ["Ga", 0.3333, 0.6667, 0.2222], ["Ga", 0.3333, 0.1667, 0.2222], ["Ga", 0.5, 0.5, 0.2222], ["Ga", 0.6667, 0.8333, 0.2222], ["Ga", 0.5, 0.0, 0.2222], ["Ga", 0.6667, 0.3333, 0.2222], ["Ga", 0.8333, 0.6667, 0.2222], ["Ga", 0.8333, 0.1667, 0.2222], ["N", 0.1667, 0.6667, 0.2359], ["N", 0.3333, 1.0, 0.2359], ["N", 0.1667, 0.1667, 0.2359], ["N", 0.3333, 0.5, 0.2359], ["N", 0.5, 0.8333, 0.2359], ["N", 0.5, 0.3333, 0.2359], ["N", 0.6667, 0.6667, 0.2359], ["N", 0.8333, 1.0, 0.2359], ["N", 0.6667, 0.1667, 0.2359], ["N", 0.8333, 0.5, 0.2359], ["N", 0.0, 0.8333, 0.2359], ["N", 1.0, 0.3333, 0.2359], ["H", 0.3333, 1.0, 0.2577], ["H", 0.1667, 0.1667, 0.2577], ["H", 0.3333, 0.5, 0.2577], ["H", 0.5, 0.8333, 0.2577], ["H", 0.6667, 0.6667, 0.2577], ["H", 0.6667, 0.1667, 0.2577], ["H", 0.8333, 0.5, 0.2577], ["H", 0.0, 0.8333, 0.2577], ["H", 1.0, 0.3333, 0.2577], ["O", 0.6862, 0.9001, 0.9097], ["N", 0.3156, 0.0587, 0.8582], ["Y", 0.9072, 0.5312, 0.8765], ["Hf", 0.7863, 0.4101, 0.711], ["O", 0.1628, 0.4224, 0.676], ["N", 0.1845, 0.356, 0.7473], ["Y", 0.4459, 0.6718, 0.8124], ["Y", 0.4206, 0.4909, 0.7486], ["Hf", 0.5227, 0.2158, 0.8705], ["Hf", 0.0054, 0.2336, 0.6646], ["Hf", 0.9123, 0.3425, 0.9341], ["O", 0.2638, 0.3517, 0.8971], ["Y", 0.7834, 0.6568, 0.7714], ["O", 0.6039, 0.8886, 0.8038], ["O", 0.8107, 0.9737, 0.8521], ["N", 0.356, 0.6728, 0.9548], ["N", 0.0374, 0.4973, 0.9614], ["N", 0.9301, 0.1925, 0.9082], ["O", 0.1596, 0.8002, 0.9614], ["O", 0.0751, 0.498, 0.9046], ["O", 0.0351, 0.4298, 0.7949], ["Hf", 0.8491, 0.0361, 0.9393], ["O", 0.4912, 0.298, 0.9111], ["O", 0.8869, 0.854, 0.7999], ["Hf", 0.6381, 0.9684, 0.6657], ["Hf", 0.1752, 0.1852, 0.7272], ["Hf", 0.2935, 0.1624, 0.8259], ["O", 0.1568, 0.7731, 0.9045], ["O", 0.125, 0.1814, 0.8109], ["N", 0.6986, 0.9609, 0.7083], ["O", 0.7753, 0.4907, 0.8014], ["N", 0.1239, 0.827, 0.6402], ["O", 0.6603, 0.3361, 0.9624], ["Hf", 0.8015, 0.968, 0.8106], ["Y", 0.344, 0.3312, 0.9359], ["Hf", 0.093, 0.7782, 0.7216], ["O", 0.8064, 0.1422, 0.6451], ["O", 0.2557, 0.9191, 0.6925], ["N", 0.5464, 0.5079, 0.7877], ["Y", 0.4914, 0.3111, 0.6637], ["Y", 0.2403, 0.8307, 0.8613], ["Hf", 0.863, 0.9264, 0.7179], ["N", 0.3903, 0.2597, 0.7486], ["O", 0.4965, 0.0035, 0.9617], ["O", 0.2933, 0.5489, 0.8533], ["O", 0.609, 0.1149, 0.8417], ["O", 0.1731, 0.9943, 0.7375], ["N", 0.4803, 0.4787, 0.643], ["Y", 0.7443, 0.1011, 0.8776], ["Y", 0.0895, 0.3537, 0.8762], ["O", 0.4404, 0.8168, 0.6848], ["O", 0.4155, 0.6734, 0.7661], ["Y", 0.79, 0.3096, 0.8168], ["O", 0.4043, 0.5945, 0.7112], ["N", 0.4957, 0.003, 0.642], ["O", 0.047, 0.6764, 0.8421], ["O", 0.9578, 0.4798, 0.6386], ["Y", 0.7252, 0.1237, 0.7421], ["Y", 0.0185, 0.8306, 0.9343], ["O", 0.5133, 0.5198, 0.9602], ["Hf", 0.0734, 0.9485, 0.7763], ["N", 0.5912, 0.6386, 0.8448], ["N", 0.0094, 0.0125, 0.9548], ["N", 0.0217, 0.7501, 0.7644], ["Y", 0.476, 0.0076, 0.8017], ["Y", 0.1, 0.6515, 0.7992], ["Hf", 0.0537, 0.2633, 0.7813], ["O", 0.3342, 0.1486, 0.6372], ["O", 0.7305, 0.7614, 0.7401], ["O", 0.5686, 0.1102, 0.9005], ["O", 0.6468, 0.8272, 0.6417], ["Y", 0.401, 0.086, 0.7234], ["Y", 0.1254, 0.4893, 0.7176], ["Y", 0.9268, 0.6305, 0.6614], ["O", 0.304, 0.6812, 0.6368], ["O", 0.791, 0.3975, 0.9138], ["O", 0.845, 0.1495, 0.7925], ["Hf", 0.5313, 0.1662, 0.9403], ["N", 0.0252, 0.1128, 0.6933], ["N", 0.0715, 0.1636, 0.6322], ["O", 0.8589, 0.6916, 0.8997], ["O", 0.9004, 0.319, 0.7248], ["O", 0.6977, 0.8462, 0.964], ["N", 0.9852, 0.0638, 0.7537], ["O", 0.7092, 0.4705, 0.7418], ["O", 0.6459, 0.204, 0.777], ["Hf", 0.5441, 0.7227, 0.9386], ["O", 0.4833, 0.9652, 0.7501], ["O", 0.4184, 0.3462, 0.8503], ["N", 0.986, 0.5846, 0.7027], ["O", 0.6211, 0.2047, 0.7108], ["O", 0.3192, 0.7879, 0.8179], ["Hf", 0.5642, 0.335, 0.7713], ["O", 0.4901, 0.2421, 0.8115], ["Y", 0.1469, 0.0278, 0.6657], ["Hf", 0.1789, 0.6541, 0.9372], ["Hf", 0.4231, 0.5047, 0.8731], ["O", 0.2469, 0.9998, 0.7986], ["O", 0.3153, 0.1975, 0.6934], ["Hf", 0.6094, 0.4761, 0.8281], ["Y", 0.7363, 0.7731, 0.8785], ["O", 0.2418, 0.719, 0.7304], ["O", 0.9006, 0.3145, 0.8557], ["O", 0.962, 0.8297, 0.6953], ["O", 0.7192, 0.4471, 0.6742], ["O", 0.8445, 0.6698, 0.9598], ["N", 0.8213, 0.1742, 0.9615], ["Hf", 0.4518, 0.7872, 0.7297], ["Hf", 0.3129, 0.85, 0.6573], ["N", 0.5551, 0.6055, 0.9064], ["Y", 0.3911, 0.5887, 0.6653], ["Y", 0.6937, 0.5165, 0.9301], ["N", 0.6954, 0.4004, 0.8571], ["O", 0.3605, 0.169, 0.9598]]}, "definitions": "The barrier for holes is the channel's valence edge less the insulator's, and that for electrons is the insulator's conduction edge less the channel's. By our own rule, the glass's valence edge passes over one filled level for every 20 anions, which in oxides usually puts it 0.2 to 0.7 eV under the highest, and with nitrogen can put it further. Its conduction edge passes over up to as many empty levels that are spread over fewer than ten atoms.", "run_times": ["r²SCAN and HSE06 on the channel's crystal (4 atoms): 11 s on 16 vCPUs (Intel Xeon).", "melt, quench and vibrations of the glass with PET-MAD, 6 runs (101 atoms): 1,711 to 2,421 s each on 4 vCPUs (AMD EPYC).", "r²SCAN relaxation of the glass in the DFT code, 6 runs (101 atoms): 161 to 929 s each on 16 vCPUs (AMD EPYC, Intel Xeon).", "levels of the glass in the DFT code, once with HSE06 and twice with dielectric-dependent PBE0, 6 runs (101 atoms): 604 to 1,437 s each on 16 vCPUs (AMD EPYC, Intel Xeon).", "melt and quench of the insulator on the channel with PET-MAD, 10 runs (282 atoms): 1,095 to 2,235 s each on 16 vCPUs (AMD EPYC, Intel Xeon).", "r²SCAN relaxation of the stack in the DFT code, 10 runs (372 atoms): 443 to 841 s each on 16 vCPUs (AMD EPYC, Intel Xeon)."]}